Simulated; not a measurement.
{"formula": "In2ThBr6", "space_group": "C2/c", "property": "spin–orbit splittings at the band edges", "method": {"name": "r²SCAN with spin–orbit coupling", "program": "dft", "known_error": "In our tests on 11 semiconductors with no atom heavier than tellurium, r²SCAN's split-off energies were typically 5% under the measured ones (in Carrier and Wei, arXiv:cond-mat/0403409), while its gaps are usually too narrow, and its spin splittings have had only one test against measurement (Sakano et al., arXiv:1205.3005)."}, "notes": ["The bands, and so the gap, were made self-consistent with spin–orbit coupling, with no atom moved.", "The crystal has an inversion, which with time reversal keeps every level twofold, so no band's spins are split.", "Coordinates of k are in the reciprocal axes of the conventional cell.", "The remaining notes are on the crystal's structure and ground state.", "The gap of a halide in r²SCAN+rVV10 is typically 25 to 35% too narrow, by our tests."], "caution": "The crystal's structure or ground state is in some doubt; see the notes after the results.", "structure": {"cell": {"a": 8.81, "b": 14.362, "c": 9.014, "beta": 92.97}, "sites": [["In", "8f", 0.0038, 0.1522, 0.0067], ["Th", "4e", 0, 0.441, 0.25], ["Br", "8f", 0.037, 0.3832, 0.9437], ["Br", "8f", 0.1931, 0.0077, 0.2753], ["Br", "8f", 0.2023, 0.2745, 0.2858]], "relaxed_in": "r²SCAN+rVV10", "starting_structure": "a calculated one from the Materials Project"}, "values": {"r²SCAN_gap_without_the_coupling_eV": 2.93, "r²SCAN_gap_with_the_coupling_eV": 2.89, "valence_top_at": "near k = (0.58, 0, −0.17)", "conduction_bottom_at": "zone-boundary point k = (0, 1, 0)", "valence_spin_splitting_meV": 0, "valence_spin_splitting_coefficient_α_eV_Å": 0, "conduction_spin_splitting_meV": 0, "conduction_spin_splitting_coefficient_α_eV_Å": 0}, "ground_state": {"method": "r²SCAN+rVV10", "program": "dft", "energy_above_hull_meV_per_atom": 0, "magnetic_order": "none"}, "notes_on_the_results": {"notes": ["Without the coupling, neither edge is a threefold level that lies clear of the other bands, so no split-off energy is given.", "The remaining notes are on the crystal's structure and ground state.", "Learned potentials relaxed some other structures of this formula and put them higher, and DFT didn't calculate them, so one may still be lower."]}, "run_times": {"this_property": ["r²SCAN single point (18 atoms, 16 k-points): 14 s on 4 vCPUs (AMD EPYC).", "r²SCAN single point (18 atoms, 72 k-points): 13 s on 16 vCPUs (AMD EPYC).", "r²SCAN single point with band energies, 2 runs (18 atoms, 16 k-points): 9 s (bands at 33 k-points) and 15 s (bands at 60 k-points) on 16 vCPUs (AMD EPYC).", "r²SCAN+SOC single point with band energies (18 atoms, 16 k-points, with a search for the band edges over many further k-points): 24 s on 16 vCPUs (AMD EPYC).", "Together these used 17 vCPU-minutes."]}}